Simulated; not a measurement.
{"series": "Exchange of hydroxide, oxide or water for C₂H₆O₂, to give M(VI) with 1 × ethylene glycol, at a net charge of −1", "what_changes": "the element M", "about": "These values are gathered from the members' own records, and the series may have further members that aren't given here. A pair of members is compared in the methods that have both. The methods disagree on it if two put it in opposite orders, each by more than any stated margin, and it's otherwise too close to tell if one is within that margin. Signs are counted likewise. A percentage is null where the mean size is within the margin. Agreement between methods doesn't show that they're right.", "quantities": [{"quantity": "log₁₀ K of exchange, with 12 outer waters", "methods_and_checks": ["Single points in def2-TZVPD and SMD water, with any CCSD(T) in a local approximation (DLPNO) and near its basis limit, on B3LYP-D4's structures and vibrations of the lowest forms that a learned potential proposed, at 25 °C. Any CCSD(T) has ωB97M-V's outer waters. All methods share their arrangements, which scatter by about 6 kJ/mol a solute, so small differences between members may be chance. We found too few measured constants of this sort to check it. As a rough guide, this is the check of our binding constants. Against 553 binding constants that were measured, or follow from measured constants, ωB97M-V's values with 12 outer waters were 2.5 powers of ten off on average (50% of their mean size), with a mean error of +1.8.", {"for": ["W"], "about": "The local approximation can err more for a metal's oxo ions than for other species. On seven such reactions it was within 0.04 eV of canonical CCSD(T) for four, and off by 1.0, 2.2 and 2.3 powers of ten for the rest, the last being for HMnO₄'s pKa with no outer waters, which it puts at −2.0 against the canonical −4.3 (about 50% off)."}], "members": [{"member": "Mo", "note": "[MoO₃(OH)]⁻ + C₂H₆O₂ ⇌ [MoO₃(C₂H₅O₂)]⁻ + H₂O.", "ωB97M-V": -0.7, "PBE0-D3(BJ)": -1.8, "r²SCAN-D4": -1.3}, {"member": "W", "note": "[WO₃(OH)]⁻ + C₂H₆O₂ ⇌ [WO₂(C₂H₄O₂)(OH)(H₂O)]⁻.", "ωB97M-V": 4.2, "PBE0-D3(BJ)": 1.1, "r²SCAN-D4": 3.7, "CCSD(T)": 2.9}], "agreement": {"margin": 0.5, "all methods": {"on_each_member's_sign": {"agree": 2, "disagree": 0}, "on_each_pair's_order": {"agree": 1, "disagree": 0}}, "PBE0-D3(BJ) against ωB97M-V": {"on_each_member's_sign": {"agree": 2, "disagree": 0}, "on_each_pair's_order": {"agree": 1, "disagree": 0}, "mean_difference": -2.1, "mean_absolute_difference_as_percent_of_the_mean_size": 85.7, "mean_absolute_difference_in_changes_between_members_as_percent_of_their_mean_size": 40.8}, "r²SCAN-D4 against ωB97M-V": {"on_each_member's_sign": {"agree": 2, "disagree": 0}, "on_each_pair's_order": {"agree": 1, "disagree": 0}, "mean_difference": -0.55, "mean_absolute_difference_as_percent_of_the_mean_size": 22.4, "mean_absolute_difference_in_changes_between_members_as_percent_of_their_mean_size": 2.0}}}, {"quantity": "log₁₀ K of exchange, with no outer waters", "methods_and_checks": ["Single points in def2-TZVPD and SMD water, with any CCSD(T) in a local approximation (DLPNO) and near its basis limit, on B3LYP-D4's structures and vibrations of the lowest forms that a learned potential proposed, at 25 °C. Each species' form was chosen by ωB97M-V, allowing for outer waters, and so needn't be its lowest without them, or in another method. We found too few measured constants of this sort to check it. As a rough guide, this is the check of our binding constants. Against 553 binding constants that were measured, or follow from measured constants, ωB97M-V's values with no outer waters were 9.3 powers of ten off on average (185% of their mean size), with a mean error of +9.3.", "The local approximation can err more for a metal's oxo ions than for other species. On seven such reactions it was within 0.04 eV of canonical CCSD(T) for four, and off by 1.0, 2.2 and 2.3 powers of ten for the rest, the last being for HMnO₄'s pKa with no outer waters, which it puts at −2.0 against the canonical −4.3 (about 50% off)."], "members": [{"member": "Mo", "note": "[MoO₃(OH)]⁻ + C₂H₆O₂ ⇌ [MoO₃(C₂H₅O₂)]⁻ + H₂O.", "ωB97M-V": -1.8, "PBE0-D3(BJ)": -1.4, "r²SCAN-D4": -1.1, "LC-ωPBE-D3(BJ)": -1.6, "CCSD(T)": -1.4}, {"member": "W", "note": "[WO₃(OH)]⁻ + C₂H₆O₂ ⇌ [WO₂(C₂H₄O₂)(OH)(H₂O)]⁻.", "ωB97M-V": -0.9, "PBE0-D3(BJ)": -2.2, "r²SCAN-D4": 0.1, "LC-ωPBE-D3(BJ)": -1.1, "CCSD(T)": -2.2}], "agreement": {"margin": 0.5, "all methods": {"on_each_member's_sign": {"agree": 1, "disagree": 0, "too_close_to_tell": 1}, "on_each_pair's_order": {"agree": 0, "disagree": 1}}, "PBE0-D3(BJ) against ωB97M-V": {"on_each_member's_sign": {"agree": 2, "disagree": 0}, "on_each_pair's_order": {"agree": 0, "disagree": 1}, "mean_difference": -0.45, "mean_absolute_difference_as_percent_of_the_mean_size": 63.0, "mean_absolute_difference_in_changes_between_members_as_percent_of_their_mean_size": 188.9}, "r²SCAN-D4 against ωB97M-V": {"on_each_member's_sign": {"agree": 1, "disagree": 0, "too_close_to_tell": 1}, "on_each_pair's_order": {"agree": 1, "disagree": 0}, "mean_difference": 0.85, "mean_absolute_difference_as_percent_of_the_mean_size": 63.0, "mean_absolute_difference_in_changes_between_members_as_percent_of_their_mean_size": 33.3}, "LC-ωPBE-D3(BJ) against ωB97M-V": {"on_each_member's_sign": {"agree": 2, "disagree": 0}, "on_each_pair's_order": {"agree": 0, "disagree": 0, "too_close_to_tell": 1}, "mean_difference": 0.0, "mean_absolute_difference_as_percent_of_the_mean_size": 14.8, "mean_absolute_difference_in_changes_between_members_as_percent_of_their_mean_size": 44.4}, "CCSD(T) against ωB97M-V": {"on_each_member's_sign": {"agree": 2, "disagree": 0}, "on_each_pair's_order": {"agree": 0, "disagree": 1}, "mean_difference": -0.45, "mean_absolute_difference_as_percent_of_the_mean_size": 63.0, "mean_absolute_difference_in_changes_between_members_as_percent_of_their_mean_size": 188.9}}}, {"quantity": "the product's shortest bond from the centre to that ligand, in Å", "methods_and_checks": ["B3LYP-D4 in C-PCM water, with no outer waters. Each species' form was chosen by ωB97M-V, allowing for outer waters, and so needn't be its lowest without them, or in another method."], "members": [{"member": "Mo", "note": "In [MoO₃(C₂H₅O₂)]⁻.", "B3LYP-D4": 1.886}, {"member": "W", "note": "In [WO₂(C₂H₄O₂)(OH)(H₂O)]⁻.", "B3LYP-D4": 1.969}]}]}